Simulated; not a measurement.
{"defect": "interstitial C", "place": "1.9 Å into the Si₀.₇₅Ge₀.₂₅ from interface 1, strained Si₀.₇₅Ge₀.₂₅(001) under SiO₂", "stack": "SiO₂ on strained Si₀.₇₅Ge₀.₂₅(001)", "series": ["interstitial C in a stack of SiO₂ on strained Si₀.₇₅Ge₀.₂₅(001), by its depth at interface 1, strained Si₀.₇₅Ge₀.₂₅(001) under SiO₂"], "model": "The clean cell has 208 atoms and is 10.9 × 10.9 Å in the plane. It repeats 18 Å of Si₀.₇₅Ge₀.₂₅ and 12 Å of amorphous SiO₂, with no vacuum. In the plane the Si₀.₇₅Ge₀.₂₅ has r²SCAN's lattice constant of Si (a = 5.444 Å). The alloy is ordered, but its atoms that bond to the film's anions are all Si, and so are those that bear H. Its band edges are those of a 16-atom cell of another order, which in r²SCAN lay within 0.06 eV (about 10% of the gap) of the mean of six random 64-atom ones. The film is one small, fully bonded network of about 2.2 g/cm³, which stands in for the glass. The channel's atoms with one, two and three bonds to O number 2, 5 and 2 at interface 1, and 2, 5 and 0 at interface 2. The cell has the bonds of a model of SiO₂ on Si(001). That is one of 48 networks that were annealed by switching bonds under a model of springs, with six H atoms on chosen sorts of site. The learned potential PET-MAD relaxed the lowest, and r²SCAN chose among eight for a low energy, a clean gap, a small field in the channel and a usual density. The cell was aged until 47 anneals and pushes with PET-MAD proposed nothing that r²SCAN put 0.01 eV lower. r²SCAN then relaxed its atoms and its period. A real interface has many local structures, and this is only one. The disorder of so small a cell leaves a built-in field of about 0.5 V/nm in the film, in HSE06, which shifts its levels with depth. The alloy's order has two planes of pure Si and two of half Ge in turn, which a trend with depth will follow. The three planes beside interface 2 have no Ge.", "method": "Plane-wave PAW DFT in our DFT code, with waves that fade out about a cutoff of 510 eV and end at 561, the one k-point (¼, ¼, ¼) and 0.01 eV of Gaussian smearing. The meta-GGA r²SCAN and the screened hybrid HSE06 each relaxed all the atoms, at a fixed lattice. The learned potential PET-MAD, which knows no charge, relaxed 128 starts near this site and proposed 27 forms. Rough neutral single points, and then the relaxed states' orbitals, suggested which charges could be stable with the Fermi level between about -1.6 and 2.5 eV on HSE06's scale below. No charge past ±4 was tried, nor past ±2 in a cell that differs from the clean one only by an O atom or an added H. r²SCAN relaxed the likeliest forms, and some that were built by rule, with the charge +2, +1, 0, −1 or −2. In each charge that it held, it also relaxed any new form among the lowest two that another learned potential found from those forms and 32 or more distortions. That search had two rounds, whose starts and forms are counted together, repeats included. The second had more and other distortions, and handed up to twice as many forms to r²SCAN. HSE06 relaxed the lowest of them and further starts, with the charge 0, −1 or −2. Each charge's lowest state was then solved again, in every functional, with a free spin and a search for lower electronic states. A charge counts only if it stays at the defect. Its periodic images are removed by this study's own solution of Komsa and Pasquarello's model, with a Gaussian charge and a fitted dipole between layers of calculated permittivity, lined up at the far atoms. As a check, HSE06 relaxed each state again in a cell of twice the area, without that search. A layer's band edges are calculated apart, in the same functional on a k-mesh, and lined up by the potential at its inner atoms. They are the bulk material's, and lack a thin layer's confinement, though a monolayer's are those of the lone sheet. A crystal's have r²SCAN's shift from spin–orbit coupling, which nothing else has, and a glass's lie in the tails of its bands. No energy has vibrations or temperature.", "known_errors": "Against 10 measured levels of dangling bonds at Si and SiC under SiO₂, HSE06 was 0.58 eV off on average (28% of the gap). That failed our check, as it did no better between like cases than predicting no change. On Si its +1/0 levels were on average 0.31 eV too low (28%), and its 0/−1 levels 0.13 eV too high (12%). On SiC those of a C adatom over a second-layer C, which may not be the measured centre, were 2.01 eV too high (62%). Against 46 measured levels of main-group defects in bulk crystals, placed in the middle of such stacks' channels, HSE06 gave a value for 43, and was 0.13 eV off on average (7% of the gap). That missed our marks, but beat predicting no change between like cases. Against 24 measured levels of transition metals placed likewise, HSE06 was 0.18 eV off on average (13% of the gap). That passed our check. Against 9 measured levels in insulators, which are less surely assigned, HSE06 gave a value for 7, and was 0.54 eV off on average (8% of the insulator's calculated gap), mostly too low. That missed our marks, but beat predicting no change between like cases. Against 36 measured valence offsets at insulators, HSE06 was 0.73 eV off on average (36% of their size), mostly too low. That missed our marks, but beat predicting no change between like cases. HSE06's isotropic hyperfine couplings were a median of 22% from 9 measured ones. That missed our marks, but beat predicting no change between like cases. A 4×4 k-mesh moved r²SCAN's formation energies of seven defects by up to 0.03 eV (about 1%) in a stack on Si that is 12 Å wide, and a Si vacancy's by 0.18 eV (about 5%) in one of 11 Å. The search for forms had one round unless the method says two, and it can miss a lower one, above all in a glass. After one round, a harder search put some charge over 0.1 eV lower in r²SCAN in 18 of 70 random defects, by 0.55 eV on average (19% of those formation energies) and up to 1.3. After two, a third round did so in 8 of 50 others, by 0.47 eV on average (23% of those formation energies) and up to 1.0. A state with fewer than two unpaired electrons had our DFT code's light search for lower electronic states, and its standard one lowered none of 180 such states. In 139 defects, VASP's r²SCAN levels on the same structures differed by 0.02 eV on average (0.8% of the first layer's HSE06 gap).", "notes": ["In HSE06's charge −1 and −2 the defect's rebonding has left Ge95 short of a bond, about 5 Å away and 2.2 Å into the Si₀.₇₅Ge₀.₂₅ from interface 1, strained Si₀.₇₅Ge₀.₂₅(001) under SiO₂. A carrier on such an atom counts as staying at the defect, but the place given and the model of the images don't follow it there. ", "At a level outside the gap of Si₀.₇₅Ge₀.₂₅, one of the two charges would in time give its carrier to those bands. It stays at the defect here, since this thin cell's gap is wider or its own atoms hold it."], "conventions": "Edges, levels and orbitals count from each functional's own valence edge of Si₀.₇₅Ge₀.₂₅, where that layer comes nearest to the defect. A formation energy has the Fermi level there, and exchanges atoms with graphite. A solid element has its r²SCAN structure, a dense k-mesh, and no spin unless it's Cr, Mn, Fe, Co or Ni. Atoms keep their numbers in the clean stack. The near atoms' places count from the defect's centre, with z across the layers. Each is at its periodic image nearest that, so a bond may cross the cell's edge. An IAO charge is an atom's charge in our DFT code's intrinsic atomic orbitals. A distortion includes any shift of whole layers against each other, which so small a cell can exaggerate.", "band_edges_eV": {"HSE06": {"Si₀.₇₅Ge₀.₂₅": {"valence": 0.0, "conduction": 0.91}, "amorphous SiO₂": {"valence": -3.74, "conduction": 3.73}}, "HISS": {"Si₀.₇₅Ge₀.₂₅": {"valence": 0.0, "conduction": 1.17}, "amorphous SiO₂": {"valence": -4.26, "conduction": 4.28}}, "TASK": {"Si₀.₇₅Ge₀.₂₅": {"valence": 0.0, "conduction": 0.84}, "amorphous SiO₂": {"valence": -3.56, "conduction": 4.93}}, "r²SCAN": {"Si₀.₇₅Ge₀.₂₅": {"valence": 0.0, "conduction": 0.57}, "amorphous SiO₂": {"valence": -3.14, "conduction": 3.22}}, "G₀W₀ from HSE06, in the bulk crystal, on HSE06's scale, with no like correction to the defect's levels": {"known_error": "G₀W₀'s edges aren't shown to be better than the hybrids'. It has no vertex terms or vibrations, its gap of Si is 1.41 eV, or 26% over the 1.12 measured at room temperature, and a start from r²SCAN made seven crystals' gaps 6 to 15% narrower.", "Si₀.₇₅Ge₀.₂₅": {"valence": -0.55, "conduction": 0.63}}}, "lowest held charges as the Fermi level rises through the gap of Si₀.₇₅Ge₀.₂₅": {"HSE06": ["0"], "HISS": ["0"], "TASK": ["0"], "r²SCAN": ["0"]}, "charge_transition_levels": [{"charges": "0/−1", "eV": {"HSE06": 1.57, "HISS": 1.96, "TASK": 1.2, "r²SCAN": 1.18}, "against Si₀.₇₅Ge₀.₂₅": {"over the conduction edge": ["HSE06", "HISS", "TASK", "r²SCAN"]}, "in_HSE06": {"both_charges_can_be_the_lowest": false, "mass_weighted_distortion_angstrom_root_u": 8.8, "note": "The two charges differ in their bonds, so the distortion and any relaxation energy include that rebonding, which may have a barrier.", "from the edges of Si₀.₇₅Ge₀.₂₅, eV": {"over_valence": 1.57, "under_conduction": -0.66}, "from the edges of amorphous SiO₂, eV": {"over_valence": 5.31, "under_conduction": 2.16}, "at the fixed atoms of charge −1": {"vertical_level_eV": 0.36, "relaxation_energy_eV": 1.21}, "eV in a cell of twice the area": 1.61}}, {"charges": "0/−2", "eV": {"HSE06": 1.25, "HISS": 1.57, "TASK": 1.01, "r²SCAN": 0.93}, "against Si₀.₇₅Ge₀.₂₅": {"over the conduction edge": ["HSE06", "HISS", "TASK", "r²SCAN"]}, "in_HSE06": {"both_charges_can_be_the_lowest": true, "mass_weighted_distortion_angstrom_root_u": 11.8, "note": "The two charges differ in their bonds, so the distortion and any relaxation energy include that rebonding, which may have a barrier.", "from the edges of Si₀.₇₅Ge₀.₂₅, eV": {"over_valence": 1.25, "under_conduction": -0.34}, "from the edges of amorphous SiO₂, eV": {"over_valence": 4.99, "under_conduction": 2.48}, "eV in a cell of twice the area": 1.29}}, {"charges": "−1/−2", "eV": {"HSE06": 0.94, "HISS": 1.19, "TASK": 0.81, "r²SCAN": 0.67}, "against Si₀.₇₅Ge₀.₂₅": {"over the conduction edge": ["HSE06", "HISS", "r²SCAN"], "in the gap": ["TASK"]}, "in_HSE06": {"both_charges_can_be_the_lowest": false, "mass_weighted_distortion_angstrom_root_u": 4.8, "from the edges of Si₀.₇₅Ge₀.₂₅, eV": {"over_valence": 0.94, "under_conduction": -0.02}, "from the edges of amorphous SiO₂, eV": {"over_valence": 4.68, "under_conduction": 2.79}, "eV in a cell of twice the area": 0.97}}], "U = E(q+1) + E(q−1) − 2E(q), in eV, by q": {"−1": {"HSE06": -0.63, "HISS": -0.76, "TASK": -0.39, "r²SCAN": -0.51}}, "charge_states": [{"charge": "0", "formation_energy_eV": {"HSE06": 0.92, "HISS": 0.8, "r²SCAN": 0.83}, "in_HSE06": {"net_spin_moment_mu_B": 0, "atoms": [{"atom": "C209", "bonds_angstrom": {"Si104": 1.727, "Si89": 1.769, "Si96": 1.773}, "bond_angles_degrees": [92.4, 122.7, 142.1], "iao_charge": -1.25}, {"atom": "Si96", "bonds_angstrom": {"C209": 1.773, "Si88": 2.329, "Si87": 2.337, "Ge103": 2.432}, "bond_angles_degrees": [99.7, 100.3, 106.7, 114.4, 116.2, 118.3], "iao_charge": 0.4, "iao_charge_in_the_clean_stack": -0.08}, {"atom": "Si104", "bonds_angstrom": {"O196": 1.618, "O144": 1.624, "C209": 1.727, "O107": 1.792}, "bond_angles_degrees": [89.6, 104.1, 109.9, 113.8, 115.9, 121.1], "iao_charge": 1.61, "iao_charge_in_the_clean_stack": 1.03}], "new_bonds_angstrom": {"Si89–C209": 1.77, "Si96–C209": 1.77, "Si104–O107": 1.79, "Si104–C209": 1.73}, "broken_bonds_angstrom": {"Si96–Si104": 3.07}, "largest_move_of_a_host_atom_angstrom": {"within 5 Å": 1.46, "beyond": 0.54}, "included_correction_for_periodic_images_eV": 0.0, "near_atoms_angstrom": {"C209": [0.0, 0.0, 0.0], "Si104": [0.01, 0.78, 1.54], "Si89": [1.13, 1.17, -0.69], "Si96": [-1.23, -1.19, -0.46], "O107": [1.36, 1.83, 0.99], "O196": [0.39, -0.15, 2.81], "O144": [-1.16, 1.83, 1.96], "Si88": [0.09, -2.65, -1.71], "Si87": [-2.66, 0.15, -1.73], "Si83": [2.89, 0.16, -1.77], "Si86": [0.13, 2.9, -1.87], "Si75": [1.45, -1.21, -3.05], "Ge103": [-2.56, -2.12, 1.36], "Si78": [-1.27, 1.49, -3.1], "Si131": [1.09, -1.59, 3.2], "Si101": [-2.25, 2.76, 1.13], "O190": [2.35, -1.97, 2.27]}}, "change of HSE06's formation energy in a cell of twice the area, eV": -0.02, "higher_forms_without_the_electronic_search": {"r²SCAN": [{"eV_higher": 0.58, "net_spin_moment_mu_B": 0, "new_bonds_angstrom": {"Si89–C209": 1.8, "Si96–C209": 1.82, "Si104–C209": 1.7}, "broken_bonds_angstrom": {"Si89–Si104": 3.01, "Si96–Si104": 2.7}}, {"eV_higher": 1.48, "net_spin_moment_mu_B": 0, "new_bonds_angstrom": {"Si88–C209": 1.82, "Si89–C209": 1.83, "Si96–C209": 1.81, "Si104–O107": 1.79}, "broken_bonds_angstrom": {"Si88–Si96": 3.11, "Si89–Si104": 2.86}}, {"eV_higher": 2.04, "net_spin_moment_mu_B": 0, "new_bonds_angstrom": {"Si92–C209": 1.74, "Si99–C209": 1.78, "Si100–C209": 1.82}, "broken_bonds_angstrom": {"Si92–Si99": 2.96, "Si92–Si100": 2.72}}, {"eV_higher": 2.14, "net_spin_moment_mu_B": 0, "new_bonds_angstrom": {"Si88–C209": 1.8, "Ge95–Si96": 2.58, "Si96–C209": 1.77, "Si104–C209": 1.82}, "broken_bonds_angstrom": {"Si88–Si96": 2.95, "Si96–Si104": 2.84}}]}}, {"charge": "−1", "formation_energy_eV": {"HSE06": 2.49, "HISS": 2.75, "r²SCAN": 2.01}, "in_HSE06": {"net_spin_moment_mu_B": 1, "atoms": [{"atom": "C209", "bonds_angstrom": {"Si104": 1.758, "Si89": 1.772, "Si96": 1.782}, "bond_angles_degrees": [97.6, 122.9, 136.4], "iao_charge": -1.23}, {"atom": "Si89", "bonds_angstrom": {"O107": 1.632, "C209": 1.772, "Si83": 2.312, "Si86": 2.333}, "bond_angles_degrees": [106.7, 107.7, 109.8, 110.3, 110.8, 111.4], "iao_charge": 0.89, "iao_charge_in_the_clean_stack": 0.47}, {"atom": "Si104", "bonds_angstrom": {"O196": 1.647, "O144": 1.652, "C209": 1.758, "Ge103": 2.517}, "bond_angles_degrees": [98.5, 101.6, 110.3, 113.4, 114.6, 117.3], "iao_charge": 1.31, "iao_charge_in_the_clean_stack": 1.03}, {"atom": "Ge95", "bonds_angstrom": {"Si98": 2.36, "Si84": 2.397, "Si85": 2.44}, "bond_angles_degrees": [93.8, 106.2, 106.2], "iao_charge": -0.25, "iao_charge_in_the_clean_stack": -0.18}, {"atom": "Ge103", "bonds_angstrom": {"Si105": 2.368, "Si125": 2.434, "Si96": 2.506, "Si104": 2.517}, "bond_angles_degrees": [64.0, 100.4, 102.2, 103.9, 126.8, 128.5], "iao_charge": -0.41, "iao_charge_in_the_clean_stack": -0.24}, {"atom": "Si96", "bonds_angstrom": {"C209": 1.782, "Si88": 2.319, "Si87": 2.336, "Ge103": 2.506}, "bond_angles_degrees": [98.3, 104.7, 104.7, 106.1, 117.4, 122.6], "iao_charge": 0.45, "iao_charge_in_the_clean_stack": -0.08}], "new_bonds_angstrom": {"Si89–C209": 1.77, "Si96–C209": 1.78, "Ge103–Si104": 2.52, "Si104–C209": 1.76}, "broken_bonds_angstrom": {"Si89–Si104": 3.1, "Ge95–Ge103": 2.97, "Si96–Si104": 2.66}, "largest_move_of_a_host_atom_angstrom": {"within 5 Å": 0.93, "beyond": 0.39}, "hirshfeld_spins": {"Ge95": 0.24, "Si104": 0.12, "Ge103": 0.09, "Si96": 0.08}, "hyperfine_couplings_MHz": [{"atom": "Si104", "isotope": "Si-29", "isotropic": -204.5, "principal_values": [-235.4, -189.5, -188.6]}, {"atom": "Ge95", "isotope": "Ge-73", "isotropic": -210.6, "principal_values": [-234.3, -199.3, -198.1]}, {"atom": "Si96", "isotope": "Si-29", "isotropic": -129.1, "principal_values": [-150.3, -119.1, -117.8]}, {"atom": "Si85", "isotope": "Si-29", "isotropic": -29.7, "principal_values": [-37.6, -26.5, -25.0]}], "localised_orbitals": [{"eV": 0.08, "spin": "up", "filling": 1.0, "share_on_the_near_atoms": 0.61, "largest_shares": {"C209": 0.22, "Si86": 0.06, "Si96": 0.05, "Si87": 0.04}}, {"eV": 0.13, "spin": "down", "filling": 1.0, "share_on_the_near_atoms": 0.65, "largest_shares": {"C209": 0.25, "Si86": 0.07, "Si87": 0.05, "Si96": 0.05}}, {"eV": 0.43, "spin": "up", "filling": 1.0, "share_on_the_near_atoms": 0.41, "largest_shares": {"Ge95": 0.2, "Ge103": 0.09, "Si104": 0.09, "Si96": 0.07}}], "included_correction_for_periodic_images_eV": 0.04, "near_atoms_angstrom": {"C209": [0.05, 0.04, 0.11], "Si96": [-1.11, -1.14, -0.54], "Si89": [1.21, 1.2, -0.57], "Si104": [-0.65, 0.21, 1.71], "O107": [1.96, 2.0, 0.65], "O144": [-1.28, 1.71, 2.03], "O196": [0.35, -0.26, 2.92], "Si87": [-2.66, 0.14, -1.73], "Si88": [0.14, -2.69, -1.74], "Ge103": [-2.27, -1.72, 1.61], "Si83": [2.82, 0.13, -1.82], "Si86": [0.13, 2.82, -1.86], "Si75": [1.46, -1.26, -3.1], "Si78": [-1.27, 1.46, -3.11], "Si101": [-2.23, 2.74, 1.17], "Si131": [1.16, -1.63, 3.28], "O190": [2.41, -1.97, 2.31], "Si125": [-1.44, -3.18, 3.37], "Si105": [-4.19, -0.71, 2.56], "Ge95": [-3.68, -3.53, -0.28], "Si85": [-2.56, -5.26, -1.59], "Si84": [-5.26, -2.49, -1.76], "Si98": [-5.35, -4.64, 0.97]}}, "change of HSE06's formation energy in a cell of twice the area, eV": 0.02, "higher_forms_without_the_electronic_search": {"r²SCAN": [{"eV_higher": 1.34, "net_spin_moment_mu_B": 1, "new_bonds_angstrom": {"Si88–C209": 1.8, "Ge95–Si96": 2.43, "Si96–C209": 1.8, "Si104–C209": 1.82}, "broken_bonds_angstrom": {"Si88–Si96": 3.0, "Ge95–Ge103": 3.38, "Si96–Si104": 2.93}}, {"eV_higher": 1.41, "net_spin_moment_mu_B": 1, "new_bonds_angstrom": {"Si92–C209": 1.77, "Si99–C209": 1.77, "Si100–C209": 1.8}, "broken_bonds_angstrom": {"Si92–Si99": 2.92, "Si92–Si100": 2.79}}, {"eV_higher": 1.93, "net_spin_moment_mu_B": 1, "new_bonds_angstrom": {"Si83–C209": 1.79, "Si89–C209": 1.77, "Si92–C209": 1.79}, "broken_bonds_angstrom": {"Si83–Si92": 3.04}}]}}, {"charge": "−2", "formation_energy_eV": {"HSE06": 3.42, "HISS": 3.95, "r²SCAN": 2.68}, "in_HSE06": {"net_spin_moment_mu_B": 0, "atoms": [{"atom": "C209", "bonds_angstrom": {"Si89": 1.766, "Si104": 1.771, "Si96": 1.795}, "bond_angles_degrees": [99.2, 121.3, 137.7], "iao_charge": -1.23}, {"atom": "Si89", "bonds_angstrom": {"O107": 1.634, "C209": 1.766, "Si83": 2.314, "Si86": 2.334}, "bond_angles_degrees": [106.1, 106.5, 110.4, 110.5, 110.9, 112.1], "iao_charge": 0.88, "iao_charge_in_the_clean_stack": 0.47}, {"atom": "Si104", "bonds_angstrom": {"O144": 1.665, "O196": 1.665, "C209": 1.771, "Ge103": 2.376}, "bond_angles_degrees": [97.2, 105.4, 111.4, 112.1, 113.0, 116.8], "iao_charge": 1.25, "iao_charge_in_the_clean_stack": 1.03}, {"atom": "Ge95", "bonds_angstrom": {"Si98": 2.362, "Si84": 2.382, "Si85": 2.421}, "bond_angles_degrees": [90.4, 101.7, 104.4], "iao_charge": -0.43, "iao_charge_in_the_clean_stack": -0.18}, {"atom": "Ge103", "bonds_angstrom": {"Si105": 2.341, "Si104": 2.376, "Si125": 2.388, "Si96": 2.446}, "bond_angles_degrees": [68.5, 106.6, 107.0, 108.2, 125.4, 127.0], "iao_charge": -0.41, "iao_charge_in_the_clean_stack": -0.24}, {"atom": "Si96", "bonds_angstrom": {"C209": 1.795, "Si88": 2.331, "Si87": 2.343, "Ge103": 2.446}, "bond_angles_degrees": [94.1, 103.2, 105.7, 107.5, 114.0, 127.5], "iao_charge": 0.43, "iao_charge_in_the_clean_stack": -0.08}], "new_bonds_angstrom": {"Si89–C209": 1.77, "Si96–C209": 1.79, "Ge103–Si104": 2.38, "Si104–C209": 1.77}, "broken_bonds_angstrom": {"Si89–Si104": 3.08, "Ge95–Ge103": 3.27, "Si96–Si104": 2.72}, "largest_move_of_a_host_atom_angstrom": {"within 5 Å": 0.92, "beyond": 0.37}, "localised_orbitals": [{"eV": 0.52, "spin": "both", "filling": 1.0, "share_on_the_near_atoms": 0.66, "largest_shares": {"C209": 0.27, "Si86": 0.06, "Si87": 0.06, "Si96": 0.05}}], "included_correction_for_periodic_images_eV": 0.14, "near_atoms_angstrom": {"C209": [0.04, 0.06, 0.13], "Si96": [-1.14, -1.17, -0.43], "Si89": [1.2, 1.18, -0.59], "Si104": [-0.56, 0.28, 1.78], "O107": [1.99, 2.0, 0.58], "O144": [-1.16, 1.81, 2.06], "O196": [0.58, -0.13, 2.92], "Ge103": [-2.12, -1.5, 1.78], "Si87": [-2.67, 0.08, -1.7], "Si88": [0.09, -2.7, -1.68], "Si83": [2.81, 0.08, -1.83], "Si86": [0.11, 2.79, -1.88], "Si75": [1.42, -1.31, -3.09], "Si78": [-1.3, 1.41, -3.11], "Si101": [-2.17, 2.77, 1.18], "Si131": [1.27, -1.56, 3.28], "O190": [2.51, -1.98, 2.33], "Si125": [-1.37, -3.09, 3.4], "Si105": [-4.17, -0.68, 2.56], "Ge95": [-3.62, -3.49, -0.35], "Si85": [-2.63, -5.3, -1.62], "Si84": [-5.28, -2.59, -1.79], "Si98": [-5.28, -4.62, 0.88]}}, "change of HSE06's formation energy in a cell of twice the area, eV": 0.06, "higher_forms_without_the_electronic_search": {"r²SCAN": [{"eV_higher": 0.5, "net_spin_moment_mu_B": 0, "new_bonds_angstrom": {"Si87–C209": 1.88, "Si89–C209": 1.79, "Ge95–Si96": 2.4, "Ge103–Si104": 2.36, "Si104–C209": 1.79}, "broken_bonds_angstrom": {"Si79–Si87": 2.81, "Si89–Si104": 2.99, "Ge95–Ge103": 3.71, "Si96–Si104": 3.28}}, {"eV_higher": 1.53, "net_spin_moment_mu_B": 0, "new_bonds_angstrom": {"Si88–C209": 1.8, "Ge95–Si96": 2.42, "Si96–C209": 1.8, "Si104–C209": 1.82}, "broken_bonds_angstrom": {"Si88–Si96": 2.99, "Ge95–Ge103": 3.21, "Si96–Si104": 2.92}}]}}], "charges_tried_and_not_held": {"r²SCAN": {"+2": "a hole lay in the stack's own filled states, wholly or in part"}}, "agreement_of_the_functionals": {"formation_energies_of_one_sign": "3 of 3"}, "run_times": ["r²SCAN relaxation in our DFT code (208 atoms): 37 s on 16 vCPUs (AMD EPYC).", "search of the defect's forms with the learned potential PET-MAD, 2 runs (209 atoms): 381 to 472 s each on 16 vCPUs (Intel Xeon).", "r²SCAN single point with a search for lower states in our DFT code (208 atoms): 97 s on 16 vCPUs (AMD EPYC).", "r²SCAN rough single points on the proposed forms in our DFT code, 7 runs (209 atoms): 23 to 109 s each on 16 vCPUs (AMD EPYC 9755, Intel Xeon 6975P-C).", "r²SCAN relaxation in our DFT code, 37 runs (208 to 209 atoms): 11 to 28 s each on one H100.", "relaxations with a learned potential, and not DFT, 6 runs (209 atoms): 5 to 14 s each on one shared H100.", "r²SCAN single point with a search for lower states in our DFT code, 3 runs (209 atoms): 11 to 12 s each on one H100.", "HSE06 relaxation in our DFT code (208 atoms): 221 s on 16 vCPUs (AMD EPYC).", "HSE06 single point with a search for lower states in our DFT code, 5 runs (208 to 209 atoms): 30 to 36 s each on one H100.", "HSE06 relaxation in our DFT code, 6 runs (209 to 417 atoms): 15 to 57 s each on one H100.", "HISS single point with a search for lower states in our DFT code, 3 runs (209 atoms): 44 to 46 s each on one H100.", "HISS single point with a search for lower states in our DFT code (208 atoms): 58 s on one H200.", "TASK single point with a search for lower states in our DFT code, 3 runs (209 atoms): 11 to 13 s each on one H100.", "TASK single point with a search for lower states in our DFT code (208 atoms): 91 s on 16 vCPUs (AMD EPYC).", "HSE06 relaxation in our DFT code (416 atoms): 40 s on one H200."]}